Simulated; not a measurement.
{"formula": "CaLa2Zn2", "space_group": "Cmcm", "property": "relaxed structure and formation energy", "method": {"name": "r²SCAN", "program": "dft", "known_error": "On alloys and other crystals with few anions or none in our tests, it missed measured formation enthalpies by 0.05 eV per atom and volumes by 1.5% on average. Its competing phases and elements may have used any of our builds. Put on one zero, their energies agreed within 0.13 meV per atom in nine of ten, but about one magnetic run in fifty ended in another state."}, "notes": ["A learned potential took the relaxation's first steps, and DFT finished it. No distortion of lower symmetry was looked for, except any that an order of spins or orbitals brings, so the crystal may be unstable against one.", "The hull is built from a list of measured and predicted phases of these elements, in the same method. Most of those were relaxed by a learned potential and then loosely by DFT, which in a few left the potential's cell as it was.", "The states at the Fermi level are averaged over about 0.1 eV.", "A label such as La1 counts that element's sites, in the structure's order.", "The formation energy is relative to fcc Ca, double hcp La and hcp Zn.", "Our list of phases has no other structure of this formula, so none was compared."], "structure": {"cell": {"a": 3.688, "b": 28.475, "c": 5.353}, "sites": [["Ca", "4c", 0, 0.14, 0.25], ["La", "4c", 0, 0.7714, 0.25], ["La", "4c", 0, 0.954, 0.25], ["Zn", "4c", 0, 0.3614, 0.25], ["Zn", "4c", 0, 0.5487, 0.25]], "relaxed_in": "r²SCAN", "before_relaxation": {"source": "a calculated one from the Alexandria database", "space_group": "Cmcm", "cell": {"a": 3.68, "b": 28.601, "c": 5.385}, "sites": [["Ca", "4c", 0, 0.1409, 0.25], ["La", "4c", 0, 0.7706, 0.25], ["La", "4c", 0, 0.9537, 0.25], ["Zn", "4c", 0, 0.3614, 0.25], ["Zn", "4c", 0, 0.5488, 0.25]]}}, "values": {"formation_energy_eV_per_atom": -0.219, "energy_above_hull_meV_per_atom": 50, "cohesive_energy_eV_per_atom": 2.8, "band_gap_eV": 0.0, "states_at_fermi_level_per_eV_per_atom": 1.05, "unenhanced_sommerfeld_coefficient_mJ_per_K2_per_mol_of_atoms": 2.47, "density_g_per_cm3": 5.3, "volume_Å3_per_atom": 28.11, "magnetic_order": "none", "dimensions_of_bonding": 3, "is_polar": false, "nearest_neighbours_Å": {"La–Zn": 3.16, "Ca–Zn": 3.19}, "neighbours": {"Ca": "6 Zn (2 at 3.19 and 4 at 3.25 Å), 4 La (2 at 3.68 and 2 at 3.78 Å) and 2 Ca at 3.69 Å", "La1": "2 Zn at 3.16 Å, 6 La (4 at 3.47 and 2 at 3.69 Å) and 2 Ca at 3.68 Å", "La2": "8 Zn (2 at 3.22, 4 at 3.25 and 2 at 3.27 Å), 4 La (2 at 3.69 and 2 at 3.74 Å) and 2 Ca at 3.78 Å", "Zn1": "4 La (2 at 3.16 and 2 at 3.22 Å) and 4 Ca at 3.25 Å", "Zn2": "2 Ca at 3.19 Å and 6 La (4 at 3.25 and 2 at 3.27 Å)"}, "shortest_distances_of_other_pairs_Å": {"Zn–Zn": 3.69}, "lowest_mixture_of_other_formulas": [{"formula": "CaLaZn2", "space_group": "Fm-3m", "share_of_atoms": 0.533, "formation_energy_eV_per_atom": -0.322, "structure_is_from": "the Materials Project"}, {"formula": "La2Zn", "space_group": "I4/mmm", "share_of_atoms": 0.4, "formation_energy_eV_per_atom": -0.242, "structure_is_by_analogy": true}, {"formula": "Ca", "share_of_atoms": 0.067}], "energy_above_that_mixture_meV_per_atom": 50}, "notes_on_the_results": {"notes": ["No lower state came from starting with parallel or opposed spins."]}, "run_times": {"relaxation_and_ground_state": ["The learned potential PET-MAD, first guess at the structure, which DFT may not use (10 atoms): 14 s on 4 vCPUs (AMD EPYC).", "r²SCAN single point, 2 runs (10 atoms): 21 s (288 k-points, light settings) and 34 s (48 k-points, spin-polarised) on 4 vCPUs (Intel Xeon).", "r²SCAN single point, 14 runs: from 8 s (10 atoms, 405 k-points) to 2.0 min (10 atoms, 288 k-points, spin-polarised, light settings) on 16 vCPUs, summing to 7.3 min.", "r²SCAN relaxation (10 atoms, 160 k-points, 6 steps): 15 s on 16 vCPUs (AMD EPYC).", "r²SCAN single point with band energies (10 atoms, 288 k-points, bands at 152 k-points): 16 s on 16 vCPUs (AMD EPYC).", "Together these used 2.2 vCPU-hours."]}}